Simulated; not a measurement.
{"fragment": "Al(CH3)2", "formula": "AlC2H6", "covered_by": "(EtCp)*, 4 in the cell, or 2.5 a nm²", "abbreviations": {"EtCp": "ethylcyclopentadienyl, C7H9"}, "face": "RuAl(100)", "about": "Part of a network of reactions for the thermal atomic layer deposition of RuAl on itself. The slab was cut from the crystal at rev-vdW-DF2's lattice (a = 2.993 Å), and is 8.8 Å thick, with its lowest 57% of atoms held and Al outermost. In rev-vdW-DF2 it had the lowest surface energy of 8 endings of 5 low-index faces that aren't polar, each in its smallest cell, at chemical potentials midway between those of the film's equilibria with its two neighbouring solids. In rev-vdW-DF2's tests of this slab with Cl, CO and an adatom, a finer k-mesh than the energies' moved an energy of adsorption by up to 0.02 eV (0.9%), a wider cell (where the site was the same) by 0.02 eV (0.9%), and more held layers by 0.02 eV (1.2%), where the percentages are of those energies' mean size.", "method": "Plane-wave PAW DFT in our DFT code. rev-vdW-DF2 made the structures and vibrations, from starts that learned potentials proposed, and r²SCAN+rVV10, optB88-vdW and RPBE are single points on those structures. optB88-vdW is close kin to rev-vdW-DF2, so their agreement shows little. RPBE has no dispersion, so it binds large fragments too weakly, to the slab and to each other. A star marks what is adsorbed. Energies are electronic, with no zero-point energy unless they say so. PET-MAD ran with D3 dispersion. The slab is Al72Ru54, with its lowest 72 atoms held, in a cell of 1.61 nm² by 27.5 Å, with a dipole correction. Its k-mesh is 2×2 shifted for structures and 3×3 for energies, which are extrapolated from a Gaussian smearing of 0.2 eV. Each energy had a search for lower electronic states. rev-vdW-DF2's also tested for a magnet, and the other methods have spin only where it found one. In a bond or a structure the slab's atoms are marked (s) and the layer's (l), and z is from the slab's highest atom under the layer alone. Atoms count as bonded within 1.22 times the sum of their covalent radii plus 0.1 Å, and hollows of different stacking aren't told apart. Wavenumbers are with the slab held still, so by the reduced mass the stretch of a bond to one of its atoms is too low, by up to about half where that atom is much the lighter. The layer is held still too, so the stretch of a heavy atom's bond to one of its light atoms can be several times too low. The layer's copies are spectators, and whatever the equation names is added to them. Every structure has that same count, which stay whole on the slab but are arranged anew, and its energy is taken against the layer alone, as its own search arranged it, which needn't be the lowest way. What is added can squeeze the spectators into the rest of a small cell, which can cost more than on a wide face at this coverage. Only a metal atom that is added, bare or in a complex, may bond to spectators, and not if one of its ligands is their like. Any other bond to one counts as another species, and so as another step. Whether such a layer would form, or last at a process's temperature, isn't tested here.", "the_layer_alone_in_rev-vdW-DF2": {"copies_by_their_bonds": {"C to 1 Al": 4}}, "known_errors": ["Against 9 binding energies of H, O and small molecules on Ru, Rh and Ir, derived from measurements, the mean absolute error was 0.33 eV (29% of the mean size) in rev-vdW-DF2, 0.49 (43%) in r²SCAN+rVV10, 0.33 (29%) in optB88-vdW and 0.29 (25%) in RPBE. In rev-vdW-DF2, all of them were too strong. RPBE's error is mostly that of NH₃ and two alkanes, which it binds too weakly or not at all. In rev-vdW-DF2, 7 differences between them of over 0.2 eV (0.61 on average) were 25% off, and 100% had the right sign. So rev-vdW-DF2 missed our pass mark (0.2 eV and 25%, with differences under 50% off and 85% right in sign). Trends between faces are barely tested. No measured case had a halogen, a precursor or a large ligand, or was on Mo or a compound.", "In all 26 whole reactions that were checked against tabulated enthalpies (of metal halides, carbonyls and RuO₄), all four methods put the way from the gaseous precursor to the film too far uphill, by a mean 1.6 to 1.9 eV a molecule (47% to 57% of the mean size). Their spread doesn't show this error, and how it's shared among the steps is unknown.", "That check is of clean faces. Among spectators only two values were checked, water's binding among O on Ru and CO's barrier to burning among O on Rh (with 0.44 of a layer, against the measured 0.5), and the mean absolute error was 0.18 eV (20% of the mean size) in rev-vdW-DF2, 0.33 (37%) in r²SCAN+rVV10, 0.18 (21%) in optB88-vdW and 0.27 (30%) in RPBE. These are too few for a pass.", "A lower arrangement may exist. A fragment that is no step's reactant has seldom had such a start.", "Of 161 random states and tops on covered faces, a search twice as long from another seed found one lower by over 0.1 eV for 29 (18%), by 1.12 eV at most, and only a higher one for 25. It found one for 1 of the 2 that had none.", "In 14 random cases with no spin in the narrower cells, VASP's r²SCAN+rVV10 gave the saddles' heights over their two ends within 0.008 eV of this program's on average (1.0% of their mean size), and 0.04 eV at worst."], "search": "The learned potential PET-MAD relaxed 68 starts, and then 32 changes to the lowest. Some were set aside, as a spectator broke up (2 starts); two spectators came within bonding distance (1 start). Another learned potential relaxed the lowest again. DFT relaxed 5 of the proposed structures. The given state is from one that was taken from the path of a step.", "reaction": "Al(solid) + 2 CH4(g) → Al(CH3)2* + H2(g)", "its_energy_eV": {"covered": {"rev-vdW-DF2": 1.39, "r²SCAN+rVV10": 1.4, "optB88-vdW": 1.21, "RPBE": 2.84, "range": "1.63 eV, 95% of their mean size (0.19 eV without RPBE)", "signs": "agree"}, "clean": {"rev-vdW-DF2": 0.85, "r²SCAN+rVV10": 0.88, "optB88-vdW": 0.69, "RPBE": 1.46}}, "rise_from_the_clean_face_eV": {"rev-vdW-DF2": 0.54, "r²SCAN+rVV10": 0.52, "optB88-vdW": 0.52, "RPBE": 1.39, "range": "0.87 eV, 117% of their mean size (0.02 eV without RPBE)", "signs": "agree"}, "in_rev-vdW-DF2": {"bonded": "Al to 3 Al and 1 Ru; C to 1 Al; Al to a spectator's C", "bonded_on_the_clean_face": "Al to 4 Al and 1 Ru; C to 1 Al", "bonds_to_the_slab_Å": {"Al1–Al(s)": [2.5, 2.74, 2.97], "Al1–Ru(s)": [2.75], "C2–Al(s)": [2.52]}, "own_bonds_Å": {"Al1–C2": 2.05, "C2–H3": 1.11, "C2–H4": 1.1, "C2–H5": 1.1, "Al1–C6": 2.0, "C6–H7": 1.1, "C6–H8": 1.1, "C6–H9": 1.1}, "bader_charge_e": 0.46, "bader_charges_e": {"Al1": 2.02, "C2": -0.78, "H3": -0.07, "H4": 0.02, "H5": 0.01, "C6": -0.69, "H7": -0.01, "H8": -0.0, "H9": -0.04}, "work_function_eV": {"the_layer_alone": 3.54, "with_it": 3.66}, "wavenumbers_cm-1": "87 142 169 179 195 229 238 265 284 513 563 587 612 647 674 1185 1211 1367 1398 1406 1409 2876 2907 2967 2972 2980 3024", "to_the_nearest_spectators_Å": ["Al1–C(l) 2.34", "H5–H(l) 2.03", "H3–H(l) 2.13"], "structure_Å": "Al1 0.00 0.00 1.58; C2 1.79 0.49 2.44; H3 2.80 0.63 2.01; H4 1.93 -0.30 3.19; H5 1.58 1.43 2.97; C6 -1.42 0.38 2.94; H7 -1.65 -0.55 3.49; H8 -1.06 1.12 3.68; H9 -2.39 0.77 2.57; Ru(s) -0.09 0.52 -1.12; Al(s) -2.32 0.59 -0.18; Al(s) -0.09 -1.79 -0.15; Al(s) 2.12 0.56 -0.06; C(l) 0.02 -2.32 1.92; H(l) 1.27 3.33 2.32; H(l) 4.72 -0.01 2.68"}, "notes": ["Some of the clean face's values are from a cell of another width."], "notes_on_the_results": {"doubts": ["In rev-vdW-DF2 1 of 5 starts of Al(CH3)2* didn't stay as they were. The lowest of those bonded to a spectator, or changed or pushed off one, 0.02 eV above the given state."]}, "run_times": ["a search for a fragment's layers with the learned potential PET-MAD (302 atoms): 15,722 s on 16 vCPUs (Intel Xeon).", "anneals by molecular dynamics, and relaxations with a learned potential, and not DFT (190 atoms): 72 s on one shared H100.", "relaxations with a learned potential, and not DFT, 2 runs (190 to 199 atoms): 3 to 4 s each on one shared H100.", "rev-vdW-DF2 relaxation of a slab in our DFT code, 10 runs (190 to 199 atoms): 377 to 1,588 s each on 16 vCPUs (AMD EPYC, Intel Xeon).", "rev-vdW-DF2 single point on a slab in our DFT code, with a search for lower electronic states, 4 runs (190 to 199 atoms): 68 to 1,295 s each on 16 vCPUs (AMD EPYC, Intel Xeon).", "a search for a fragment's poses with the learned potential PET-MAD (135 atoms): 609 s on 16 vCPUs (Intel Xeon).", "a search for a fragment's poses among spectators with the learned potential PET-MAD (199 atoms): 2,514 s on 16 vCPUs (Intel Xeon).", "r²SCAN+rVV10 single point on a slab in our DFT code, with a search for lower electronic states, 2 runs (190 to 199 atoms): 388 to 511 s each on 16 vCPUs (Intel Xeon).", "optB88-vdW single point on a slab in our DFT code, with a search for lower electronic states, 2 runs (190 to 199 atoms): 79 to 125 s each on 16 vCPUs (AMD EPYC).", "RPBE single point on a slab in our DFT code, with a search for lower electronic states, 2 runs (190 to 199 atoms): 72 to 75 s each on 16 vCPUs (AMD EPYC).", "rev-vdW-DF2 force constants of an adsorbate by finite differences in our DFT code, 2 runs (199 atoms): 1,559 to 1,622 s each on 16 vCPUs (Intel Xeon)."]}